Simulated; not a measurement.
{"formula": "MgAg", "space_group": "Pm-3m", "property": "Bader charges", "method": {"name": "r²SCAN, with Bader's analysis of the density", "program": "our DFT code", "known_error": "In our tests on over 100 crystals, our DFT code's and VASP's mean charges of an element differed by 0.01 e in the median, and by about 0.3 e at most, in perchlorates, where our DFT code's match a calculation with all the electrons."}, "notes": ["A Bader charge is not an oxidation state: in a salt it's usually smaller, and in an alloy it also counts how the atoms share the space.", "Our own script averages the atoms' charges, and gives any maximum of the density on a bond between two like atoms of a non-metal or metalloid to those atoms.", "Electrons between the atoms, as in an electride, count as an atom's unless the density has a maximum there."], "values": {"mean_charges_e": {"Mg": 1.55, "Ag": -1.55}, "mean_basin_volumes_Å3": {"Mg": 6.3, "Ag": 29.8}}, "structure": {"cell": {"a": 3.304}, "sites": [["Mg", "1a", 0, 0, 0], ["Ag", "1b", 0.5, 0.5, 0.5]], "relaxed_in": "r²SCAN", "starting_structure": "a measured one from the Crystallography Open Database"}, "ground_state": {"method": "r²SCAN", "program": "our DFT code", "energy_above_hull_meV_per_atom": 0, "magnetic_order": "none"}, "run_times": {"this_property": ["Our DFT code, r²SCAN single point with Bader charges (2 atoms, 5,488 k-points): 3 s on 4 vCPUs (AMD EPYC)."]}}